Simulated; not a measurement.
{"material": "Mg", "space_group": "Im-3m (229)", "method": "Plane-wave PAW DFT in our DFT code, on a perfect, fully ordered crystal, which may really be disordered, or stable only at another pressure or temperature. The main method, r²SCAN, relaxed it at 0 K within its space group, and searched its primitive cell for a lower electronic or magnetic state. Its Fermi surface is in r²SCAN, PBEsol, LAK (the meta-GGA of Lebeda, Aschebrock and Kümmel) and HSE06, all from that structure and any moments, with no further search. Spin–orbit coupling is left out unless it's named. The interpolated bands were cut into sheets at a row of energies, for a thermal mean at 295 K, and Chambers's formula was summed over the electrons' semiclassical orbits on them, without magnetic breakdown. Except in any section on phonons, the scattering isn't calculated. Every state is assumed to have either the same mean free path λ or the same relaxation time, whose size then cancels from the weak-field Hall coefficient.", "definitions": "The Hall tensor R is that of E = (R B) × J, and is negative for electrons. Its mean is a third of its trace. The Hall density is 1/|eR|, from that mean, and counts the carriers only for a single round pocket. ρλ is the resistivity times an equal path, and its mean is that of the mean conductivity. The Hall mobility is the size of the mean R over the mean resistivity, so in an anisotropic metal it mixes directions. It's left out where the anisotropy is extreme, or puts it above the mobility for every choice of axes. The ballistic conductance is per area of the named plane. x lies along a, y in the plane of a and b, and z at right angles to both.", "tests": "Our tests, as shares of a Hall tensor's largest component (or of 0.5e-10 m³/C, if that is more), for assumed scattering: in the main method, finer meshes and sheets moved about 4,000 metals' tensors at 0 K by a median 0.3%, about one in 100 by over 10%, and the worst by 56%. Our own sum over the triangles stands in for the orbits where the usual sheets failed, where ρλ differs over tenfold between directions, or where the tensors at 0 and 295 K lie very far apart. In PBEsol, VASP with BoltzTraP2 repeated 131 cells of up to 8 atoms within a median 2.5% for equal paths and 5% for equal times, though a tenth were over about 20% off, and the worst 73%. The finer settings moved the mean transverse magnetoresistance at 100 T nm by a median 0.3% of itself and up to 20%, where it's over 0.001%. HSE06's k-mesh is twice as coarse as the others', and neither it nor the phonons' meshes were tested.", "lab_check": "Our Hall coefficients missed their lab check, which was fixed beforehand for equal paths. In 16 nonmagnetic elements at room temperature, the main method's differed from the measured ones by a median 59%, and had the wrong sign in 5 of the 14 that aren't near zero. For equal times they differed by 41%, with one of those signs wrong and another value near zero, and with the phonons' own scattering by 24% (in 15), with none wrong. Most of the measurements were taken at second hand, and one doubtful one was left out.", "series": ["Elemental metals: Hall coefficients"], "doubts": ["Some of these results are doubtful; see the notes after them."], "with_the_phonons'_scattering": {"method": "The linearised Boltzmann equation was solved at 295 K, at each functional's own 0 K lattice and without spin–orbit coupling, with harmonic phonons and their couplings from density-functional perturbation theory. It leaves out thermal expansion, anharmonicity, defects and all other scattering. The mean free path is ρλ over the resistivity, averaged over three axes.", "doubts": ["Some of these results are doubtful; see the notes after them."], "by_method": {"r²SCAN": {"Hall_coefficient_1e-10_m3_C": -0.16, "resistivity_uohm_cm": 6.1, "mean_free_path_nm": 14.9, "Hall_mobility_cm2_V_s": 2.6, "cell_lengths_A": [3.557, 3.557, 3.557]}}, "no_result": {"PBEsol": "Its harmonic phonons have imaginary modes, of up to 3.9i meV, beside which the scattering has no converged value.", "RPBE": "Its harmonic phonons have imaginary modes, of up to 4.3i meV, beside which the scattering has no converged value."}, "the_resistivity's_lab_check": "This method passed its lab check on elemental metals. At room temperature the main method differed from the measured phonon-limited resistivities of 7 nonmagnetic cubic metals by 8% on average (6 too low), and gave no value for one hexagonal one. In the one magnet, whose scattering by spins it leaves out, it was 55% too low. It differed from less certain values for Ru by 13% on average (all too low).", "notes_on_the_results": {"doubts": ["In r²SCAN the program warned that its phonons hadn't converged with their meshes."]}}, "Hall_coefficient_at_295_K_for_assumed_scattering_1e-10_m3_C": {"r²SCAN": {"equal_mean_free_paths": -0.57, "equal_relaxation_times": -0.351}, "PBEsol": {"equal_mean_free_paths": -0.629, "equal_relaxation_times": -0.537}, "LAK": {"equal_mean_free_paths": -0.559, "equal_relaxation_times": -0.318}, "HSE06": {"equal_mean_free_paths": -0.608, "equal_relaxation_times": -0.451}}, "its_mean_for_equal_paths": {"sign": "All 4 methods with a value have it negative, though they share that assumption.", "range_across_methods_1e-10_m3_C": 0.07, "as_percent_of_their_mean_size": 12.0}, "from_that_mean": {"r²SCAN": {"sign": "as of electrons", "Hall_density_1e22_per_cm3": 11.0, "Hall_density_per_atom": 2.47, "Hall_mobility_for_each_nm_of_path_cm2_V_s": 0.626}, "PBEsol": {"sign": "as of electrons", "Hall_density_1e22_per_cm3": 9.92, "Hall_density_per_atom": 2.23, "Hall_mobility_for_each_nm_of_path_cm2_V_s": 0.75}, "LAK": {"sign": "as of electrons", "Hall_density_1e22_per_cm3": 11.2, "Hall_density_per_atom": 2.52, "Hall_mobility_for_each_nm_of_path_cm2_V_s": 0.606}, "HSE06": {"sign": "as of electrons", "Hall_density_1e22_per_cm3": 10.3, "Hall_density_per_atom": 2.31, "Hall_mobility_for_each_nm_of_path_cm2_V_s": 0.702}}, "by_band_in_r²SCAN_for_equal_paths": {"about": "The bands near the Fermi level, upwards in energy, but for those with next to no part. Two that a screw axis sticks together on a face of the zone count as one.", "bands": [{"percent_of_the_conductivity": 40.7, "part_of_the_mean_Hall_coefficient_1e-10_m3_C": 1.86}, {"percent_of_the_conductivity": 59.3, "part_of_the_mean_Hall_coefficient_1e-10_m3_C": -2.43}]}, "magnetoresistance": {"about": "The rise of the resistivity in a field, in % and to no finer than 0.001, for equal paths. It depends only on the field times the path. A mean is over fields and currents along x, y and z. These values have no lab check.", "transverse_mean": {"r²SCAN": {"100 T nm": 1.2, "1000 T nm": 37.0}, "PBEsol": {"100 T nm": 1.2, "1000 T nm": 35.0}, "LAK": {"100 T nm": 1.2, "1000 T nm": 37.0}, "HSE06": {"100 T nm": 1.2, "1000 T nm": 36.0}}, "longitudinal_mean": {"r²SCAN": {"100 T nm": 0.84, "1000 T nm": 23.0}, "PBEsol": {"100 T nm": 0.82, "1000 T nm": 23.0}, "LAK": {"100 T nm": 0.85, "1000 T nm": 23.0}, "HSE06": {"100 T nm": 0.82, "1000 T nm": 23.0}}}, "Fermi_surface": {"r²SCAN": {"rho_lambda_1e-16_ohm_m2": 9.1, "mean_speed_1e5_m_s": 12.7, "ballistic_conductance_1e15_S_m2": {"(001)": 0.801, "(110)": 0.822, "(111)": 0.832}}, "PBEsol": {"rho_lambda_1e-16_ohm_m2": 8.38, "mean_speed_1e5_m_s": 12.5, "ballistic_conductance_1e15_S_m2": {"(001)": 0.874, "(110)": 0.892, "(111)": 0.901}}, "LAK": {"rho_lambda_1e-16_ohm_m2": 9.21, "mean_speed_1e5_m_s": 12.8, "ballistic_conductance_1e15_S_m2": {"(001)": 0.79, "(110)": 0.812, "(111)": 0.821}}, "HSE06": {"rho_lambda_1e-16_ohm_m2": 8.66, "mean_speed_1e5_m_s": 13.9, "ballistic_conductance_1e15_S_m2": {"(001)": 0.845, "(110)": 0.863, "(111)": 0.873}}}, "at_0_K": {"Hall_coefficient_1e-10_m3_C": {"r²SCAN": {"equal_mean_free_paths": -0.57, "equal_relaxation_times": -0.35}}, "largest_change_of_a_component_with_finer_meshes_and_sheets_in_r²SCAN": {"equal_mean_free_paths": {"1e-10_m3_C": 0.0, "percent_of_the_largest_component": 0.0}, "equal_relaxation_times": {"1e-10_m3_C": 0.001, "percent_of_the_largest_component": 0.3}}}, "copper_calculated_likewise": {"Hall_coefficient_at_295_K_1e-10_m3_C": {"with_the_phonons'_scattering": {"r²SCAN": -0.399, "PBEsol": -0.389, "RPBE": -0.477}, "equal_mean_free_paths": {"r²SCAN": -0.357, "PBEsol": -0.358, "LAK": -0.35, "HSE06": -0.375}, "equal_relaxation_times": {"r²SCAN": -0.452, "PBEsol": -0.453, "LAK": -0.444, "HSE06": -0.472}}, "transverse_magnetoresistance_at_100_T_nm_percent": {"r²SCAN": 0.027, "PBEsol": 0.027, "LAK": 0.027, "HSE06": 0.028}}, "structure_in_r²SCAN": {"conventional_cell": {"lengths_A": [3.5573, 3.5573, 3.5573], "angles_deg": [90.0, 90.0, 90.0]}, "primitive_vectors_A": [[-1.7787, 1.7787, 1.7787], [1.7787, -1.7787, 1.7787], [1.7787, 1.7787, -1.7787]], "fractional_sites": [["Mg", 0.0, 0.0, 0.0]]}, "notes_on_the_results": {"doubts": ["Its lattice has imaginary harmonic phonons at 295 K in PBEsol and RPBE, of up to 4.3i meV. Whether the real crystal keeps this structure wasn't calculated. In PBEsol and RPBE the program warned that its phonons hadn't converged with their meshes.", "In r²SCAN its bands' parts of the mean Hall coefficient for equal paths nearly cancel, so unequal scattering could change even its sign."]}, "run_times": ["r²SCAN relaxation of the crystal, with a search for lower electronic states, in our DFT code (1 atoms): 12 s on 32 vCPUs (Intel Xeon).", "r²SCAN Fermi sheets at 295 K, with their orbits in a magnetic field, in our DFT code (1 atoms): 136 s on 16 vCPUs (Intel Xeon).", "r²SCAN Fermi sheets at 0 K, with their orbits in a magnetic field, in our DFT code, 2 runs (1 atoms): 10 to 43 s each on 16 vCPUs (AMD EPYC, AMD EPYC 9755).", "PBEsol Fermi sheets at 295 K, with their orbits in a magnetic field, in our DFT code (1 atoms): 139 s on 16 vCPUs (AMD EPYC 9755).", "LAK Fermi sheets at 295 K, with their orbits in a magnetic field, in our DFT code (1 atoms): 125 s on 16 vCPUs (Intel Xeon).", "HSE06 Fermi sheets at 295 K, with their orbits in a magnetic field, in our DFT code (1 atoms): 149 s on 16 vCPUs (AMD EPYC 9755).", "r²SCAN phonons and their Hall coefficient, in our DFT code (1 atoms): 314 s on 32 vCPUs (Intel Xeon).", "PBEsol relaxation of the crystal, with a search for lower electronic states, in our DFT code (1 atoms): 12 s on 32 vCPUs (Intel Xeon).", "PBEsol phonons and their Hall coefficient, in our DFT code (1 atoms): 326 s on 32 vCPUs (Intel Xeon).", "RPBE relaxation of the crystal, with a search for lower electronic states, in our DFT code (1 atoms): 11 s on 32 vCPUs (Intel Xeon).", "RPBE phonons and their Hall coefficient, in our DFT code (1 atoms): 133 s on 32 vCPUs (AMD EPYC)."]}